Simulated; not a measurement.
{"formula": "Tl3YBi2Se6", "space_group": "C2/m", "property": "Bader charges", "method": {"name": "r²SCAN+rVV10, with Bader's analysis of the density", "program": "our DFT code", "known_error": "In our tests on over 100 crystals, our DFT code's and VASP's mean charges of an element differed by 0.01 e in the median, and by about 0.3 e at most, in perchlorates, where our DFT code's match a calculation with all the electrons."}, "notes": ["A Bader charge is not an oxidation state: in a salt it's usually smaller, and in an alloy it also counts how the atoms share the space.", "Our own script averages the atoms' charges, and gives any maximum of the density on a bond between two like atoms of a non-metal or metalloid to those atoms.", "The values leave out spin–orbit coupling.", "The remaining notes are on the crystal's structure and ground state.", "The ground state's two gaps alone don't show whether spin–orbit coupling has inverted the bands.", "Without spin–orbit coupling, the gap in r²SCAN+rVV10 of a compound of Pb, Bi or Po can be far wider than the real one, as it is in PbTe and Bi₂Te₃.", "With spin–orbit coupling a gap in r²SCAN+rVV10 is usually too narrow, unless the bands are inverted, so it needn't be nearer the real one than the gap without."], "values": {"mean_charges_e": {"Tl": 0.56, "Y": 1.95, "Bi": 1.16, "Se": -0.99}, "mean_basin_volumes_Å3": {"Tl": 30.5, "Y": 15.6, "Bi": 23.7, "Se": 32.7}}, "structure": {"cell": {"a": 7.307, "b": 12.654, "c": 7.97, "beta": 107.79}, "sites": [["Tl", "2a", 0, 0, 0], ["Tl", "4g", 0, 0.3326, 0], ["Y", "2d", 0, 0.5, 0.5], ["Bi", "4h", 0, 0.1665, 0.5], ["Se", "4i", 0.2448, 0, 0.7134], ["Se", "8j", 0.2343, 0.3368, 0.7135]], "relaxed_in": "r²SCAN+rVV10", "starting_structure": "a calculated one from the Alexandria database"}, "ground_state": {"method": "r²SCAN+rVV10", "program": "our DFT code", "energy_above_hull_meV_per_atom": 2, "magnetic_order": "none"}, "run_times": {"this_property": ["Our DFT code, r²SCAN+rVV10 single point with Bader charges (12 atoms, 5×5×5 k-mesh): 12 s on 16 vCPUs (Intel Xeon)."]}}